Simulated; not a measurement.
{"formula": "CsTmZnSe3", "space_group": "Cmcm", "property": "point defect", "of": {"defect": "Zn on Tm's site"}, "method": {"name": "r²SCAN+rVV10 supercell at one k-point, searched from several starting structures in PBEsol, corrected for its size, and set against HSE06's band edges", "program": "VASP 6.6.1, with our DFT code for the band edges and the permittivity, and pydefect 0.10.1 for the correction", "known_error": "This sort of defect wasn't checked systematically, but donors' levels deeper than 0.1 eV were 0.4 eV from measured ones on average, and anion vacancies' 0.6 eV, and localised holes were up to 0.8 eV too deep; formation energies were 0.5 eV off for Schottky and Frenkel pairs, nearly all in halides, and a like calculation of neutral oxygen vacancies was 0.8 eV off."}, "notes": ["Charges from +1 to −1 were calculated, in a supercell of 48 atoms whose images lie 10.0 Å apart. There, at one mean-value k-point, away from Γ, VASP relaxed nine defect structures with PBEsol, and then, with r²SCAN+rVV10, the best at each charge that the defect held. A relaxation stops, often at its first step in the second functional, once it is predicted to gain under 4 meV more in the first or 8 meV in the second, and that gain is counted. One that runs out of steps may have up to 50 meV left. The size correction (after Kumagai and Oba) uses a static permittivity of 6.7 to 12.2 by axis.", "The competing phases have Tm only as trivalent, so a real phase with another valence could raise the defect's least cost.", "This Zn has no valence electron left to give once the defect's charge is −1, so at +1 the further holes are on the host's atoms. Only the nearest neighbours are listed, so longer bonds may be left out. HSE06 often makes so wide a gap too narrow, by a few tenths of an eV or, in the widest, by over 2 eV, so levels may lie further from one edge or both than is given, and one just inside the true gap may be missed. The edges' error also passes into the formation energies of charged states, and of those with a shallow or localised carrier.", "The remaining notes are on the crystal's structure and ground state.", "Tm is calculated as trivalent, with its 4f electrons held in the core, so their moment and levels are left out. Its PAW file is pslibrary's, regenerated with an added f projector that was set by agreement with VASP.", "Tm's empty 4f level may really lie below the conduction band, and narrow the gap.", "The gap in r²SCAN+rVV10 is usually too narrow, unless a real 4f level lies inside it."], "caution": "Some of these results are doubtful; see the notes after them.", "values": {"host_band_gap_eV": 3.07, "stable_charges": [1, 0, -1], "transition_levels": [{"charges": "+1/0", "above_valence_band_eV": null, "below_conduction_band_eV": null}, {"charges": "0/-1", "above_valence_band_eV": 0.84, "below_conduction_band_eV": 2.22, "kind": "hole localised at the defect"}], "formation_energy_with_fermi_level_at_valence_band_top_eV": {"+1": 1.07, "0": 1.12, "-1": 1.97}, "formation_energy_with_fermi_level_in_mid_gap_eV": 0.43, "growth_for_these_energies": {"favours_the_defect": "most", "chemical_potentials_from_elements_at_0_K_eV": {"Zn": -1.59, "Tm": -5.73}, "in_equilibrium_with": ["solid ZnSe from the Materials Project", "solid Cs₂Se₅ from the Materials Project", "solid Cs₂Zn₃Se₄ (structure by analogy)"]}, "opposite_growth": {"chemical_potentials_from_elements_at_0_K_eV": {"Zn": 0.0, "Tm": -2.8}, "in_equilibrium_with": ["elemental Zn", "solid CsTmSe₂ (structure by analogy)", "solid CsTm₃Se₅ (structure by analogy)"], "adds_to_formation_energy_eV": 1.33}, "unpaired_electrons_outside_4f_shells": {"+1": 0, "0": 1, "-1": 0}, "capture_of_a_carrier": {"charge_before": 0, "captures": "electron", "zero_phonon_line_eV": 2.22, "relaxation_energy_eV": 0.8, "mean_phonon_energy_meV": 16, "huang_rhys_factor": 48.6, "classical_barrier_to_nonradiative_capture_eV": 0.63, "emission_peak_if_radiative_eV": 1.42, "emission_width_at_300_K_eV": 0.49}}, "structure": {"cell": {"a": 4.08, "b": 15.806, "c": 10.761}, "sites": [["Cs", "4c", 0, 0.2583, 0.25], ["Tm", "4a", 0, 0, 0], ["Zn", "4c", 0, 0.5407, 0.25], ["Se", "4c", 0, 0.946, 0.25], ["Se", "8f", 0, 0.3822, 0.5556]], "relaxed_in": "r²SCAN+rVV10", "starting_structure": "a measured one from the Crystallography Open Database"}, "ground_state": {"method": "r²SCAN+rVV10", "program": "our DFT code", "energy_above_hull_meV_per_atom": 0, "magnetic_order_without_4f_moments": "none"}, "notes_on_the_results": {"notes": ["Aligned by the mean electrostatic potential, HSE06's valence-band top lies 0.29 eV below r²SCAN+rVV10's, and its conduction-band bottom 0.19 eV above r²SCAN+rVV10's, whose gap is 2.59 eV with the supercell's settings. The 4f electrons of Tm are held in the core, so any band edge, level or trapping that they would bring is left out. Unless it is said below, a deep level stays put while those edges move, so its depth changes by that edge's shift.", "The level (+1/0) isn't settled, since if the localised hole comes out too deep, it comes out too near the valence band. The crossing (+1/−1) doesn't depend on that, and lies 0.45 eV above the valence-band top. At the level (0/−1) the hole is localised on a pair of Se that were 3.76 Å apart. Its energy is taken from the orbital that it empties, in the distorted cell with that orbital filled, since r²SCAN would spread it out, and moves with the valence-band top from r²SCAN to HSE06.", "At a charge of −1, it has 6 Se at 2.65 to 2.85 Å and 4 Zn at 3.40 Å, where Tm had 6 Se at 2.82 Å and 4 Zn at 3.44 Å. At a charge of +1, it has 6 Se at 2.43 to 2.91 Å and 2 Zn at 3.13 Å, where Tm had 6 Se at 2.82 Å and 4 Zn at 3.44 Å (of which 2 Zn are now 3.83 Å away), and lies 0.7 Å off the site, and 2 Se atoms have moved 0.8 Å towards the defect's site, and two Se have formed a bond of 2.43 Å. At a charge of 0 the defect has the localised hole. It is shared by two Se, which close from 3.76 to 3.23 Å and hold 47% and 37% of its orbital.", "At a charge of 0 the defect can capture an electron from the conduction-band bottom, which frees 2.22 eV. The atoms then move, by 6.5 amu^½ Å in mass-weighted distance, and give 0.80 eV to phonons, so the emission peaks at 1.42 eV. Of that relaxation, 0.17 eV is the correction for the cell's size, mostly for the ions' polarisation beyond it. The motion and its forces are only those within the cell. By the forces that set off that motion, the phonons' mean energy is 16 meV, and so the Huang–Rhys factor is 49. That makes the band 0.27 eV wide at half its height in the cold, and 0.49 eV at 300 K. The two states' parabolas cross 0.63 eV up, which is the classical barrier to capture without light. Any error in HSE06's gap passes into these energies. Stiff modes rule the phonons' mean energy, so the Huang–Rhys factor is a lower bound. In our tests in GaN, this method's emission peaks were 0.15 to 0.9 eV too low.", "These numbers aren't settled, and are only for information. Counted from the valence-band top, the runs put the level (+1/0) at 0.05 eV.", "With the Fermi level less than 1.10 eV below the conduction-band bottom its energy is below zero, so it would form until it had pushed the Fermi level back."]}, "run_times": {"this_property": ["Our DFT code, r²SCAN single point, 2 runs (12 atoms): 14 s (48 k-points) and 20 s (120 k-points) on 4 vCPUs (Intel Xeon).", "Our DFT code, r²SCAN single point with band energies (12 atoms, 48 k-points, bands at 52 k-points): 13 s on 16 vCPUs (Intel Xeon).", "Our DFT code, r²SCAN single point with band energies, 2 runs (12 atoms): 13 s (48 k-points, bands at 8 k-points) and 27 s (81 k-points, bands at 4 k-points) on 4 vCPUs (Intel Xeon).", "Our DFT code, HSE06 single point with band energies (12 atoms, 48 k-points, bands at 1 k-point): 2.8 min on 16 vCPUs (Intel Xeon).", "Our DFT code, r²SCAN DFPT Γ-point phonons, permittivity and Born charges with their ground state (12 atoms, 81 k-points, 768-point k-mesh for the field's response in a reduced basis): 26 min on 16 vCPUs (Intel Xeon).", "pydefect, finite-size charge corrections, 15 runs: 2 to 3 s each on 4 vCPUs, summing to 40 s.", "Its runs, timed or not, include those on the perfect crystal, and any on an element, but not those behind its hull of competing phases."]}}